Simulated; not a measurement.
{"material": "A free film of polar orthorhombic (Pca2₁) HfO2 with (110) faces, 7 layers of cations thick, at its crystal's own lattice, bare", "series": ["A free film of polar orthorhombic (Pca2₁) HfO2 with (110) faces, at its crystal's own lattice, bare. What changes is the thickness.", "A free film of HfO2 with faces that come from the fluorite cube's {110}, 7 layers of cations thick, at its crystal's own lattice, bare. What changes is the phase and its face.", "A free film of a compound in the phase polar orthorhombic (Pca2₁) with (110) faces, 7 layers of cations thick, at its crystal's own lattice, bare. What changes is the compound."], "method": "Plane-wave PAW DFT in VASP 6.6.1, with static nuclei and a 600 eV cutoff, on a neutral periodic film of Hf14O28 with 14 Å of vacuum and a dipole correction. It was cut from the crystal's r²SCAN+rVV10 structure (indexed on a cell of 5.225, 5.015 and 5.038 Å at 90.0°, 90.0° and 90.0°), with a face of 5.038 × 7.242 Å at 90.0°. Energies are on a 2×1 k-mesh that is shifted off Γ. Levels are on a 2×2 one with Γ, which can miss a band's edge, and so are HSE06's energies, as differences from r²SCAN+rVV10's. One-shot HSE06 is HSE06's energy and levels on r²SCAN+rVV10's orbitals, without self-consistency. There is no vibrational energy, substrate or electrode. The learned potential PET-MAD, with an electrostatic term of ours, relaxed 464 arrangements of a face on 1 cut between the layers of cations, with the inside held, and then 19 whole films. It also relaxed 1 start made from the forms that like films take at another thickness or strain, in a smaller cell or in a like compound. With steps from PET-MAD, r²SCAN+rVV10 relaxed 2 structures, and this is the lowest that keeps the phase. The others ended +0.22 eV from it. No larger cell was searched, and no other phase unless this film or a like one fell into it. Every atom was free, with no symmetry. The other functionals' values are single points on that structure and on its crystal's. By our own marks, a film keeps its phase if at most a twentieth of its middle layers' bonds break, as few are new, and as vectors they lie within 0.35 Å of the crystal's on average. A bond that moves by over 1.2 Å counts as broken.", "known_errors": ["r²SCAN+rVV10's bare surface energies, as means over Wulff shapes, against 17 measured on oxides, nearly all by calorimetry on powders: 28% off on average (our mark is 25%), and 7 are too large in size; the changes between them are 79% off (mark 50%), and 37 of 49 go the right way. This missed our marks. The measurements disagree too: monoclinic ZrO2 has 3.45 J/m² by its heat of solution (Radha et al., 2009), and 1.93 by that of adsorbing water (Drazin and Castro, 2015).", "r²SCAN+rVV10's shifts of the outer atoms, against 18 from diffraction on TiO2, Al2O3, MgO and ZnO: 64% off on average (our mark is 40%), and 12 are too large in size; 16 of 18 have the right sign. This missed our marks.", "The crystals' ionisation energies in HSE06, one-shot or self-consistent, against 9 from photoemission on oxides and GaN: 7% off on average (our mark is 10%), and 3 are too large in size; the changes between them are 71% off (mark 50%), and 24 of 27 go the right way. This missed our marks.", "A search with twice the effort, from another seed, found a lower form, by over 0.02 J/m², in 0 of 40 bare films that keep their phase. The largest gain was 0.00 J/m², or 0% of their mean surface energy.", "The records give the forms so found, but a film with no such start may have missed as much.", "In PBEsol, Quantum ESPRESSO's energies for each area differ from VASP's by 1.1% on average, in 82 of our bare films.", "On average over the 348 of our bare HfO2 films that had both, one-shot HSE06 differs from self-consistent HSE06 by 0.3% in the energy for each area, +0.05 eV (+0.6%) in the ionisation energy and +0.13 eV (+2.5%) in the gap.", "Another code, our DFT code, with its own PAW files, puts the polar, antipolar and tetragonal crystals' r²SCAN+rVV10 energies over the monoclinic's within 2.1 meV per cation of VASP's, and within 3.5%."], "thickness_at_the_crystal's_density_nm": 1.27, "r²SCAN+rVV10_phase": "Of the 67 bonds that its middle has as cut, it has broken 0, and it has made 0 new. As vectors they lie 0.08 Å from the crystal's. The coordination there is 6.8. So it keeps its phase.", "energies": {"about": "The film's energy over that of its crystal, for the area of its two faces, so it's their mean.", "surface_energy_J_per_m2": {"r²SCAN+rVV10": 2.16, "r²SCAN": 1.903, "PBEsol": 1.775, "LDA": 2.0, "one-shot HSE06": 1.754, "HSE06": 1.747, "spread_as_percent_of_the_main_value": 19}, "the_compound's_usual_phase": "monoclinic (P2₁/c)", "the_film's_energy_over_that_phase's_crystal_meV_per_cation": {"r²SCAN+rVV10": 747.6, "r²SCAN": 680.8, "PBEsol": 637.6, "LDA": 699.3, "one-shot HSE06": 642.4, "HSE06": 640.7}, "its_own_crystal's_part_of_that_meV_per_cation": {"r²SCAN+rVV10": 44.8, "r²SCAN": 61.7, "PBEsol": 60.0, "LDA": 48.6, "one-shot HSE06": 71.9, "HSE06": 72.4}}, "r²SCAN+rVV10_stress": {"about": "The film's stress beyond its crystal's, as the mean of its two faces. It's positive where a face would shrink, and x is along the cell's first axis.", "surface_stress_N_per_m": {"xx": -1.89, "yy": 3.76, "xy": 0.82}}, "r²SCAN+rVV10_polarisation": {"cations'_mean_shift_against_the_anions_along_x_y_and_the_normal_A": {"in_the_crystal": [-0.287, 0.0, 0.0], "in_the_film's_middle": [-0.284, 0.0, -0.002]}, "about_that_shift": "The film's is the crystal's, plus the mean change in each middle cation's offset from the centre of the 8 anions that are its nearest in the unstrained crystal. ", "that_shift_in_the_middle_along_the_crystal's_as_percent_of_it": 99}, "levels_eV": {"the_top's_vacuum_over_the_bottom's": {"r²SCAN+rVV10": 0.13, "r²SCAN": 0.13, "PBEsol": 0.13, "LDA": 0.12, "HSE06": 0.13}, "about_the_edges": "Against the vacuum beside each face. The film's own edges are its last filled and first empty levels, wherever in the film they lie. The crystal's edges are those of the bulk, placed by the mean potential at the middle layers' cations, so they leave out surface states and confinement.", "the_film's_own_edges": {"r²SCAN+rVV10": {"top": {"ionisation_energy": 5.5, "electron_affinity": 1.78}, "bottom": {"ionisation_energy": 5.38, "electron_affinity": 1.66}, "gap": 3.72}, "one-shot HSE06": {"top": {"ionisation_energy": 6.28, "electron_affinity": 1.53}, "bottom": {"ionisation_energy": 6.16, "electron_affinity": 1.41}, "gap": 4.75}, "HSE06": {"top": {"ionisation_energy": 6.2, "electron_affinity": 1.59}, "bottom": {"ionisation_energy": 6.08, "electron_affinity": 1.46}, "gap": 4.62}}, "the_crystal's_edges": {"r²SCAN+rVV10": {"top": {"ionisation_energy": 6.37, "electron_affinity": 1.36}, "bottom": {"ionisation_energy": 6.25, "electron_affinity": 1.24}, "gap": 5.01}, "one-shot HSE06": {"top": {"ionisation_energy": 7.12, "electron_affinity": 0.85}, "bottom": {"ionisation_energy": 7.0, "electron_affinity": 0.73}, "gap": 6.27}, "HSE06": {"top": {"ionisation_energy": 7.05, "electron_affinity": 0.88}, "bottom": {"ionisation_energy": 6.93, "electron_affinity": 0.75}, "gap": 6.18}}, "a_triplet's_energy_over_this_state_in_r²SCAN+rVV10": "about 4.3. "}, "r²SCAN+rVV10_structure": {"about": "Coordinations are Hoppe's effective ones, with their weighted bond lengths. An anion's charge is Bader's, with its hydrogens'. A face's anions are those down to 1.2 Å under its outer layer of cations.", "space_group_within_0.05_A": "P1", "its_cut_leaves_two_like_faces": false, "the_crystal": {"coordination": 6.8, "bond_A": 2.131, "bader_charge_e": 2.66, "anions": ["4 O on 3 cations at 2.10 Å, -1.32 e", "4 O on 4 cations at 2.17 Å, -1.34 e"]}, "layers_of_cations_from_the_top": {"coordination": [4.5, 6.7, 6.7, 6.8, 6.9, 6.7, 5.3], "bond_A": [2.034, 2.132, 2.13, 2.132, 2.126, 2.126, 2.061], "bader_charge_e": [2.58, 2.65, 2.66, 2.66, 2.66, 2.65, 2.58]}, "spacings_between_them_A": [1.816, 1.665, 2.033, 1.527, 2.189, 1.307], "their_changes_from_the_crystal's_percent": [-11.3, 6.0, -0.7, -2.8, 6.9, -16.8], "each_face's_anions_and_any_foreign_ones_inside": {"top": ["2 O on 2 cations at 2.00 Å, -1.27 e", "2 O on 3 cations at 2.15 Å, -1.32 e"], "bottom": ["1 O on 2 cations at 2.00 Å, -1.26 e", "4 O on 3 cations at 2.10 Å, -1.31 e"]}, "cell_A": [[5.038, 0.0, 0.0], [0.0, 7.242, 0.0], [0.0, 0.0, 25.8]], "fractional_positions": {"O": "0.1897 0.8118 0.7292; 0.9944 0.2859 0.6955; 0.4805 0.2869 0.6949; 0.6296 0.6540 0.6888; 0.4989 0.9951 0.6376; 0.1230 0.6177 0.6336; 0.9922 0.9881 0.6320; 0.6178 0.4835 0.5991; 0.1185 0.2811 0.5876; 0.4947 0.7790 0.5541; 0.6116 0.1550 0.5528; 0.9968 0.7640 0.5501; 0.4979 0.4787 0.4954; 0.1096 0.0906 0.4949; 0.9974 0.4622 0.4924; 0.6080 0.9650 0.4617; 0.1092 0.7575 0.4446; 0.4947 0.2564 0.4142; 0.6078 0.6362 0.4109; 0.9950 0.2443 0.4093; 0.4896 0.9567 0.3565; 0.0991 0.5590 0.3561; 0.9938 0.9493 0.3524; 0.5996 0.4469 0.3222; 0.0789 0.2401 0.2923; 0.4882 0.7342 0.2778; 0.5714 0.1164 0.2721; 0.0056 0.7217 0.2708", "Hf": "0.2745 0.5530 0.7001; 0.2310 0.0573 0.6938; 0.7439 0.2452 0.6324; 0.7441 0.7512 0.6207; 0.2503 0.0149 0.5648; 0.2487 0.5258 0.5593; 0.7471 0.7165 0.4853; 0.7437 0.2315 0.4812; 0.2496 0.4856 0.4270; 0.2415 0.0101 0.4211; 0.7411 0.1932 0.3400; 0.7458 0.7169 0.3384; 0.2586 0.9636 0.2893; 0.2427 0.5028 0.2879"}}, "run_times": ["a crystal's r²SCAN+rVV10 relaxation in VASP, with steps from PET-MAD (12 atoms): 430 s on 8 vCPUs (AMD EPYC).", "a search of the faces with the learned potential PET-MAD, 2 runs (42 atoms): 275 to 395 s each on 16 vCPUs (AMD EPYC, Intel Xeon).", "a film's r²SCAN+rVV10 relaxation in VASP, with steps from PET-MAD, 2 runs (42 atoms): 381 to 1,001 s each on 16 vCPUs (AMD EPYC).", "relaxations with the learned potential PET-MAD (42 atoms): 53 s on 8 vCPUs (AMD EPYC).", "a film's single points in VASP, in r²SCAN+rVV10, r²SCAN, PBEsol and the LDA, with Bader's charges by critic2 (42 atoms): 539 s on 16 vCPUs (AMD EPYC).", "a film's r²SCAN+rVV10 single point in VASP, as a triplet (42 atoms): 1,399 s on 16 vCPUs (AMD EPYC).", "a film's one-shot HSE06 single point in VASP, after one in r²SCAN+rVV10 (42 atoms): 663 s on 16 vCPUs (AMD EPYC).", "a film's HSE06 single point in VASP, after one in r²SCAN+rVV10 (42 atoms): 2,221 s on 32 vCPUs (AMD EPYC).", "a crystal's single points in VASP, in r²SCAN+rVV10, r²SCAN, PBEsol and the LDA, with Bader's charges by critic2, 2 runs (12 atoms): 138 to 257 s each on 8 vCPUs (AMD EPYC, Intel Xeon).", "a crystal's one-shot HSE06 single point in VASP, after one in r²SCAN+rVV10, 3 runs (12 atoms): 124 to 135 s each on 8 vCPUs (AMD EPYC, Intel Xeon).", "a crystal's HSE06 single point in VASP, after one in r²SCAN+rVV10, 3 runs (12 atoms): 583 to 1,012 s each on 32 vCPUs (AMD EPYC).", "a crystal's r²SCAN+rVV10 relaxation in VASP, with steps from PET-MAD (12 atoms): 473 s on 16 vCPUs (AMD EPYC).", "a crystal's single points in VASP, in r²SCAN+rVV10, r²SCAN, PBEsol and the LDA, with Bader's charges by critic2 (12 atoms): 176 s on 16 vCPUs (AMD EPYC)."]}